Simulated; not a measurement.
{"formula": "K2Ca2(SO4)3", "space_group": "P2_13", "property": "band gap under pressure", "method": {"name": "r²SCAN, from cells of slightly less and more volume with the shape and atoms relaxed, at 0 K", "program": "dft", "known_error": "In our tests of r²SCAN on nine mostly stiff crystals without moments, the gap's dE/d ln V was on average 1.0 eV from the measured one and its dE/dP 7 meV per GPa, though a soft crystal's error per GPa can be many times that."}, "notes": ["The remaining notes are on the crystal's structure and ground state.", "A real form can lie above another if it is made at high pressure or temperature. DFT can also misrank two forms, as r²SCAN puts rutile above anatase, and hcp Co above bcc.", "The gap in r²SCAN is typically 20 to 30% too narrow, by our tests."], "caution": "Some of these results are doubtful; see the notes after them.", "values": {"gap_slope_with_pressure_meV_per_GPa": 95.6, "gap_slope_with_log_volume_eV": -3.48, "least_direct_gap_slope_with_log_volume_eV": -3.45, "hydrostatic_bulk_modulus_GPa": 36.4}, "structure": {"cell": {"a": 10.48}, "sites": [["K", "4a", 0.0515, 0.0515, 0.0515], ["K", "4a", 0.8115, 0.8115, 0.8115], ["Ca", "4a", 0.3274, 0.3274, 0.3274], ["Ca", "4a", 0.5866, 0.5866, 0.5866], ["S", "12b", 0.0069, 0.2298, 0.374], ["O", "12b", 0.0156, 0.1028, 0.3125], ["O", "12b", 0.0215, 0.0873, 0.7248], ["O", "12b", 0.0373, 0.8259, 0.219], ["O", "12b", 0.0752, 0.8668, 0.7675]], "relaxed_in": "r²SCAN", "starting_structure": "a measured one from the Crystallography Open Database"}, "ground_state": {"method": "r²SCAN", "program": "dft", "energy_above_hull_meV_per_atom": 16, "band_gap_eV": 6.11, "magnetic_order": "none"}, "notes_on_the_results": {"notes": ["With 2% less and more volume (steps of 0.02 in ln V), and the shape and atoms relaxed, the pressure changes by +0.76 and −0.69 GPa, which is a bulk modulus of 36.4 GPa.", "The r²SCAN gap changes by +68 meV when squeezed and by −71 meV when stretched, so dE/d ln V is −3.48 eV and dE/dP is 95.6 meV per GPa.", "The least direct gap changes by +68 meV when squeezed and by −70 meV when stretched, so its dE/d ln V is −3.45 eV and its dE/dP is 94.9 meV per GPa.", "A small strain leads to a lower energy, so the structure may be unstable, and these results are for it with its symmetry kept.", "The remaining notes are on the crystal's structure and ground state.", "Another structure of this formula, one from the Materials Project in space group P2_12_12_1, lies 10 meV per atom below the crystal."]}, "run_times": {"this_property": ["r²SCAN relaxation in a fixed cell, 3 runs (76 atoms, 32 k-points): from 35 s (4 steps) to 72 s (6 steps) on 16 vCPUs (AMD EPYC), summing to 2.8 min.", "r²SCAN single point with band energies, 3 runs (76 atoms, 3×3×3 k-mesh, bands at 24 k-points): 46 to 66 s each on 16 vCPUs (AMD EPYC), summing to 2.9 min.", "Together these used 91 vCPU-minutes."]}}